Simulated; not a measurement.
{"formula": "Cs2Au3Tl", "space_group": "Pmma", "property": "orbital make-up of the electronic states", "method": {"name": "r²SCAN, with Löwdin's projections of the states", "program": "our DFT code", "known_error": "In our tests on 61 crystals, our DFT code and VASP agreed within 0.05 eV on a centre and 1 point on a share nine times in ten, but another choice of orbitals often changes a share by 10 to 60% of itself, and typically moves a centre by 0.1 eV, or by 0.3 for an early metal's d and 0.7 for a metal's p."}, "notes": ["Our DFT code projects the states on free atoms' orbitals, made orthogonal by Löwdin's method, and our own script averages over energy, so counts and shares are approximate.", "A shell's centre is the mean energy of the middle 80% of its filled states, over all its element's atoms, and its marks are the means around their 10% and 90% points. Its count includes its share of the bonds, so a formally empty shell has one too.", "Energies are from the Fermi level, and states are counted down to −12 eV, or −17 for Cs 5p, Tl 6s and Tl 6p. A shell may have gaps between its marks, so its centre is a mean and needn't be a level. Weight in a distant band can pull a mark far out, and the centre too.", "Densities of states are of both spins, and are converged to about 5%, except beside narrow peaks and in dips. Those at the Fermi level are averaged over about 0.1 eV, so beside a steep edge they take in its tail.", "The empty d shell of Cs isn't projected on, though those of Ca, Sr and Ba are. So the other atoms' figures take in part of that weight, and can read up to about a fifth higher than they would beside one of those three.", "These states are calculated without spin–orbit coupling, which would split Au 5d, Cs 5p and Tl 6p."], "caution": "Some of these results are doubtful; see the notes after them.", "values": {"filled_shells": {"Cs 5p": {"electrons_per_atom": 6.0, "centre_eV": -9.98, "lower_mark_eV": -10.5, "upper_mark_eV": -9.3}, "Au 5d": {"electrons_per_atom": 9.8, "centre_eV": -4.06, "lower_mark_eV": -5.4, "upper_mark_eV": -3.0}, "Tl 6s": {"electrons_per_atom": 1.6, "centre_eV": -6.36, "lower_mark_eV": -7.9, "upper_mark_eV": -3.1}, "Tl 6p": {"electrons_per_atom": 2.1, "centre_eV": -1.98, "lower_mark_eV": -7.0, "upper_mark_eV": -0.6}}, "states_at_the_fermi_level_per_eV_per_atom": 0.062, "mean_states_per_eV_per_atom_in_ranges_from_the_fermi_level": {"−1.5 to 0 eV": 0.3, "−0.3 to 0 eV": 0.097, "0 to 0.3 eV": 0.099, "0 to 1.5 eV": 0.36}, "shares_at_the_fermi_level_percent": {"Tl 6p": 44, "Au 5d": 8, "Tl 6s": 7, "the rest": 40}, "states_at_the_fermi_level_per_eV_per_atom_of_its_element": {"Au 5d": 0.01, "Tl 6s": 0.027, "Tl 6p": 0.16}}, "structure": {"cell": {"a": 5.907, "b": 6.972, "c": 9.245}, "sites": [["Cs", "2e", 0.25, 0, 0.3709], ["Cs", "2f", 0.25, 0.5, 0.1338], ["Au", "2a", 0, 0, 0], ["Au", "4k", 0.25, 0.2063, 0.7888], ["Tl", "2f", 0.25, 0.5, 0.5804]], "relaxed_in": "r²SCAN", "starting_structure": "a calculated one, made by putting other elements into a structure from the Materials Project or the Crystallography Open Database and relaxing it with the learned potential PET-OMat"}, "ground_state": {"method": "r²SCAN", "program": "our DFT code", "energy_above_hull_meV_per_atom": 0, "magnetic_order": "none"}, "notes_on_the_results": {"notes": ["Within 1.5 eV of the Fermi level the density of states, per eV and atom and averaged over about 0.1 eV, is highest (0.57) at −1.05 eV. It stays above half of that from −1.88 to −0.73 eV, which reaches beyond those 1.5 eV. Within 1.5 eV of the Fermi level it is lowest (0.047) at −0.05 eV.", "The rest of the states lies in shells that aren't named, such as most elements' outer s, or in no orbital, as between the atoms. At the Fermi level it is so large that the named shells are a poor description. Most metals' empty p shells aren't projected on, so their neighbours' counts and shares take in part of that weight."]}, "run_times": {"this_property": ["Our DFT code, r²SCAN single point with density of states (12 atoms, 120 k-points, 770-point k-mesh for the density of states): 62 s on 16 vCPUs (Intel Xeon)."]}}